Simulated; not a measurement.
{"formula": "C5H14AsF3O2P2", "space_group": "P-1", "property": "band gap under pressure", "method": {"name": "r²SCAN+rVV10, from cells of slightly less and more volume with the shape and atoms relaxed, at 0 K", "program": "dft", "known_error": "In our tests of r²SCAN on nine mostly stiff crystals without moments, the gap's dE/d ln V was on average 1.0 eV from the measured one and its dE/dP 7 meV per GPa, though a soft crystal's error per GPa can be many times that."}, "notes": ["Its molecules, chains or layers are only weakly bound to one another, so the modulus, and any slope per GPa, is rough.", "The remaining notes are on the crystal's structure and ground state.", "In a crystal of molecules, the gap in r²SCAN+rVV10 was typically 35 to 45% narrower than by G₀W₀ in our tests."], "caution": "Some of these results are doubtful; see the notes after them.", "structure": {"cell": {"a": 7.495, "b": 8.097, "c": 9.576, "alpha": 76.4, "beta": 78.27, "gamma": 64.69}, "sites": [["C", "2i", 0.0432, 0.4553, 0.3198], ["C", "2i", 0.1396, 0.6871, 0.0672], ["C", "2i", 0.2588, 0.9998, 0.2065], ["C", "2i", 0.2813, 0.6372, 0.3461], ["C", "2i", 0.3889, 0.3198, 0.8601], ["H", "2i", 0.0053, 0.3854, 0.2531], ["H", "2i", 0.021, 0.813, 0.1], ["H", "2i", 0.0892, 0.4245, 0.6518], ["H", "2i", 0.078, 0.6243, 0.0108], ["H", "2i", 0.0958, 0.357, 0.4171], ["H", "2i", 0.1341, 0.0537, 0.2883], ["H", "2i", 0.1383, 0.7262, 0.3971], ["H", "2i", 0.2036, 0.9911, 0.1125], ["H", "2i", 0.2558, 0.719, -0.0074], ["H", "2i", 0.2925, 0.2441, 0.8872], ["H", "2i", 0.3042, 0.4657, 0.8209], ["H", "2i", 0.3362, 0.0932, 0.1735], ["H", "2i", 0.357, 0.525, 0.4308], ["H", "2i", 0.4528, 0.3086, 0.9564], ["As", "2i", 0.3694, 0.9006, 0.6455], ["P", "2i", 0.239, 0.5223, 0.2225], ["P", "2i", 0.4274, 0.7756, 0.283], ["O", "2i", 0.4244, 0.3606, 0.1811], ["O", "2i", 0.4783, 0.2186, 0.5942], ["F", "2i", 0.1708, 0.076, 0.5513], ["F", "2i", 0.2505, 0.748, 0.6699], ["F", "2i", 0.2458, 0.9823, 0.8109]], "relaxed_in": "r²SCAN+rVV10", "starting_structure": "a measured one from the Crystallography Open Database"}, "values": {"gap_slope_with_pressure_meV_per_GPa": -25.8, "gap_slope_with_log_volume_eV": 0.39, "least_direct_gap_slope_with_log_volume_eV": 0.54, "hydrostatic_bulk_modulus_GPa": 15.2}, "ground_state": {"method": "r²SCAN+rVV10", "program": "dft", "energy_above_hull_meV_per_atom": 34, "band_gap_eV": 5.63, "magnetic_order": "none"}, "notes_on_the_results": {"notes": ["With 2% less and more volume (steps of 0.02 in ln V), and the shape and atoms relaxed, the pressure changes by +0.33 and −0.28 GPa, which is a bulk modulus of 15.2 GPa. Each 1% of volume changes a by 0.50%, b by 0.17% and c by 0.33%, and the angles too.", "The r²SCAN+rVV10 gap changes by −8 meV when squeezed and by +8 meV when stretched, so dE/d ln V is 0.39 eV and dE/dP is −25.8 meV per GPa.", "The least direct gap changes by −11 meV when squeezed and by +11 meV when stretched, so its dE/d ln V is 0.54 eV and its dE/dP is −35.7 meV per GPa.", "A slope of under 1 eV in the volume is within the method's error, so even its sign is unsure.", "The remaining notes are on the crystal's structure and ground state.", "Its volume ends 5% smaller than in the measured structure from which it began. The calculation leaves out thermal and zero-point expansion."]}, "run_times": {"this_property": ["r²SCAN+rVV10 relaxation in a fixed cell, 11 runs (54 atoms, 80 k-points): from 31 s (2 steps) to 2.1 min (8 steps) on 16 vCPUs (Intel Xeon), summing to 15 min.", "r²SCAN+rVV10 single point with band energies, 3 runs (54 atoms, bands at 56 k-points): from 23 s to 29 s (both of those: 3×3×3 k-mesh) on 16 vCPUs (Intel Xeon), summing to 77 s.", "Together these used 4.3 vCPU-hours."]}}